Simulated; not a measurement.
{"formula": "Te2Se", "space_group": "P6_3mc", "property": "point defect", "of": {"defect": "O on Se's site"}, "method": {"name": "r²SCAN+rVV10 supercell at one k-point, searched from several starting structures in PBEsol, corrected for its size, and set against HSE06's band edges", "program": "VASP 6.6.1, with our DFT code for the band edges and the permittivity, and pydefect 0.10.1 for the correction"}, "notes": ["Charges from +2 to −2 were calculated, in a supercell of 48 atoms whose images lie 10.8 Å apart. There, at one mean-value k-point, away from Γ, VASP relaxed 18 defect structures with PBEsol, and then, with r²SCAN+rVV10, the best at each charge that the defect held. A relaxation stops, often at its first step in the second functional, once it is predicted to gain under 4 meV more in the first or 8 meV in the second, and that gain is counted. One that runs out of steps may have up to 50 meV left. The size correction (after Kumagai and Oba) uses a static permittivity of 18 to 194 by axis.", "O₂ is taken as no richer than at 1000 K and 1 bar, and all else is at 0 K.", "The remaining notes are on the crystal's structure and ground state.", "Without spin–orbit coupling, a narrow gap in r²SCAN+rVV10 of a compound of Sb, Te, Hg or Tl can be too wide as well as too narrow.", "With spin–orbit coupling a gap in r²SCAN+rVV10 is usually too narrow, so it needn't be nearer the real one than the gap without."], "caution": "Some of these results are doubtful; see the notes after them.", "structure": {"cell": {"a": 4.07, "c": 12.738}, "sites": [["Te", "2a", 0, 0, 0], ["Te", "2b", "1/3", "2/3", 0.1472], ["Se", "2b", "1/3", "2/3", 0.7738]], "relaxed_in": "r²SCAN+rVV10", "starting_structure": "a calculated one from the Open Quantum Materials Database"}, "values": {"host_band_gap_eV": 0.8, "stable_charges": [0, -1], "transition_levels": [{"charges": "0/-1", "above_valence_band_eV": 0.79, "below_conduction_band_eV": 0.01}], "formation_energy_with_fermi_level_at_valence_band_top_eV": {"+2": 1.09, "+1": 1.85, "0": 0.87, "-1": 1.66, "-2": 2.51}, "formation_energy_with_fermi_level_in_mid_gap_eV": 0.87, "growth_for_these_energies": {"favours_the_defect": "most", "chemical_potentials_from_elements_at_0_K_eV": {"O": -1.68, "Se": -0.03}, "in_equilibrium_with": ["the phases into which the crystal would decompose, in its place", "elemental Te", "solid TeSe from the Materials Project", "solid TeO₂ from the Materials Project"]}, "unpaired_electrons": {"0": 0, "-1": 1}}, "ground_state": {"method": "r²SCAN+rVV10", "program": "our DFT code", "energy_above_hull_meV_per_atom": 56, "magnetic_order": "none"}, "notes_on_the_results": {"notes": ["Aligned by the mean electrostatic potential, HSE06's valence-band top lies 0.12 eV below r²SCAN+rVV10's, and its conduction-band bottom 0.07 eV above r²SCAN+rVV10's, whose gap is 0.60 eV with the supercell's settings. These values leave out spin–orbit coupling, which narrows the ground state's gap by 0.31 eV. Unless it is said below, a deep level stays put while those edges move, so its depth changes by that edge's shift.", "No positive state was found to be stable in the gap (though the crossing (+2/0) lies only 0.11 eV inside the valence band).", "At a charge of 0, it has 3 Te at 2.09 to 2.53 Å, where Se had 3 Te at 2.85 Å, and lies 0.9 Å off the site. At a charge of −1, with one unpaired electron and 62% of the atoms' spin on two Te, it has 2 Te at 2.07 Å, where Se had 3 Te at 2.85 Å (of which 1 Te is now 3.11 Å away), and lies 1.0 Å off the site.", "At a charge of +2 it or the atoms near it can rearrange, but the best such structure that was found misses being stable by 0.23 eV where it comes nearest: it has 1 Se at 1.81 Å and 2 Te at 2.23 to 2.96 Å, where Se had 3 Te at 2.85 Å (of which 1 Te is now 4.10 Å away), and lies 1.5 Å off the site, and one Se atom has moved 0.9 Å towards the defect's site.", "These energies put the crystal 47 meV per atom above its competing phases of other formulas, so it is taken as level with them, which narrows the chemical potentials' range or fixes them.", "At a charge of −2, where it isn't stable, the last carriers may be the band's own, which only so small a cell holds near the defect. The level (0/−1) lies inside r²SCAN's own conduction band, and would leave the gap if it moved with that edge to HSE06's. The level (0/−1) lies so near the conduction-band bottom that the charge −1 may not be stable. An electron that might trap itself beside it wasn't sought. Only the nearest neighbours are listed, so longer bonds may be left out.", "The remaining notes are on the crystal's structure and ground state.", "The crystal's relaxation began in space group Cmc2_1 with 6 atoms in the primitive cell, and ended within 0.03 Å of the higher symmetry of space group P6_3mc.", "The crystal lies 56 meV per atom above another structure of this formula, one from our own calculations in space group C2, whose strongest bonds, judged by their lengths, form chains."], "on_the_method": {"known_error": "This sort of defect wasn't checked systematically, but donors' levels deeper than 0.1 eV were 0.4 eV from measured ones on average, and anion vacancies' 0.6 eV; formation energies were 0.5 eV off for Schottky and Frenkel pairs, nearly all in halides, and a like calculation of neutral oxygen vacancies was 0.8 eV off."}}, "run_times": {"this_property": ["Our DFT code, r²SCAN single point, 2 runs (6 atoms): 11 s (48 k-points) and 18 s (243 k-points) on 4 vCPUs (AMD EPYC).", "Our DFT code, r²SCAN single point with band energies, 4 runs (6 atoms, 128 k-points): from 14 s (bands at 10 k-points) to 35 s (bands at 147 k-points) on 4 vCPUs (AMD EPYC), summing to 93 s.", "Our DFT code, HSE06 single point with band energies (6 atoms, 96 k-points, bands at 9 k-points): 2.6 min on 16 vCPUs (AMD EPYC).", "Our DFT code, r²SCAN single point with band energies (6 atoms, 96 k-points, bands at 4 k-points): 12 s on 4 vCPUs (AMD EPYC).", "Our DFT code, r²SCAN DFPT Γ-point phonons, permittivity and Born charges with their ground state (6 atoms, 243 k-points, 784-point k-mesh for the density and further k-points of its own for the field's response): 1.7 min on 16 vCPUs (AMD EPYC).", "pydefect, finite-size charge corrections, 18 runs: 3 to 4 s each on 4 vCPUs (AMD EPYC), summing to 56 s.", "Its runs, timed or not, include those on the perfect crystal, and any on an element, but not those behind its hull of competing phases."]}}